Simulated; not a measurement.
{"formula": "C16H14Br2S2", "space_group": "P1", "property": "refractive index and optical absorption", "method": {"name": "r²SCAN+rVV10 by independent particles, moved to HSE06's gap, without excitons, local fields, phonons or spin–orbit coupling", "program": "dft", "known_error": "In our tests on three crystals of molecules or rare-gas atoms the refractive index was 6 to 9% too high, partly because their relaxed cells are denser than the measured ones."}, "notes": ["Local fields, which are strong in a molecule or a molecular ion, would lower the index most along its bonds, and can halve the birefringence.", "The onsets rest on HSE06's gap, which is too narrow in such crystals, and leave out excitons, which lower a real edge and so take back much of that error, or reverse it. In our two tests, that gap lay 0.3 and 0.4 eV above the measured edge of absorption.", "Coordinates of k are in the reciprocal axes of the conventional cell.", "The remaining notes are on the crystal's structure and ground state.", "In a crystal of molecules, the gap in r²SCAN+rVV10 was typically 35 to 45% narrower than by G₀W₀ in our tests."], "structure": {"cell": {"a": 6.755, "b": 9.823, "c": 12.039, "alpha": 91.77, "beta": 104.2, "gamma": 103.34}, "sites": [["C", "1a", 0, 0, 0], ["C", "1a", 0.0042, 0.7864, 0.6223], ["C", "1a", 0.01, 0.9874, 0.4995], ["C", "1a", 0.0166, 0.1105, 0.9302], ["C", "1a", 0.0959, 0.0283, 0.1177], ["C", "1a", 0.1116, 0.2476, 0.978], ["C", "1a", 0.1901, 0.1654, 0.1654], ["C", "1a", 0.1915, 0.2775, 0.0966], ["C", "1a", 0.2657, 0.4495, 0.5685], ["C", "1a", 0.2695, 0.6484, 0.4421], ["C", "1a", 0.2751, 0.4262, 0.1523], ["C", "1a", 0.3268, 0.6019, 0.5508], ["C", "1a", 0.35, 0.786, 0.4225], ["C", "1a", 0.4559, 0.6987, 0.6414], ["C", "1a", 0.472, 0.9297, 0.9222], ["C", "1a", 0.4917, 0.8803, 0.5114], ["C", "1a", 0.5371, 0.8362, 0.6216], ["C", "1a", 0.5533, 0.079, 0.9765], ["C", "1a", 0.5578, 0.1953, 0.9126], ["C", "1a", 0.5968, 0.0244, 0.4863], ["C", "1a", 0.6327, 0.1075, 0.095], ["C", "1a", 0.6536, 0.3311, 0.9616], ["C", "1a", 0.6705, 0.4085, 0.5772], ["C", "1a", 0.726, 0.2435, 0.1445], ["C", "1a", 0.7329, 0.5981, 0.445], ["C", "1a", 0.7489, 0.3581, 0.0793], ["C", "1a", 0.7794, 0.5526, 0.5545], ["C", "1a", 0.8152, 0.7351, 0.4257], ["C", "1a", 0.8698, 0.8565, 0.9499], ["C", "1a", 0.8771, 0.5024, 0.1277], ["C", "1a", 0.9253, 0.6484, 0.6409], ["C", "1a", 0.9448, 0.8344, 0.5143], ["H", "1a", 0.0876, 0.943, 0.1729], ["H", "1a", 0.1086, 0.8601, 0.6929], ["H", "1a", 0.0986, 0.4024, 0.5299], ["H", "1a", 0.1147, 0.3329, 0.9228], ["H", "1a", 0.175, 0.0315, 0.5443], ["H", "1a", 0.1679, 0.5742, 0.3711], ["H", "1a", 0.2573, 0.1869, 0.2577], ["H", "1a", 0.2888, 0.4278, 0.2447], ["H", "1a", 0.2994, 0.4323, 0.6597], ["H", "1a", 0.3101, 0.8182, 0.336], ["H", "1a", 0.3121, 0.8855, 0.93], ["H", "1a", 0.4328, 0.4723, 0.1419], ["H", "1a", 0.4633, 0.9258, 0.8305], ["H", "1a", 0.4982, 0.665, 0.7274], ["H", "1a", 0.5204, 0.1035, 0.5106], ["H", "1a", 0.584, 0.0275, 0.3942], ["H", "1a", 0.6292, 0.0207, 0.1484], ["H", "1a", 0.6474, 0.9093, 0.6907], ["H", "1a", 0.6218, 0.5261, 0.3757], ["H", "1a", 0.6636, 0.4176, 0.9077], ["H", "1a", 0.6795, 0.4043, 0.6687], ["H", "1a", 0.7486, 0.3295, 0.5544], ["H", "1a", 0.797, 0.5816, 0.0905], ["H", "1a", 0.8411, 0.8453, 0.8563], ["H", "1a", 0.9017, 0.5165, 0.2207], ["H", "1a", 0.9471, 0.7745, 0.9836], ["H", "1a", 0.9488, 0.0902, 0.8377], ["H", "1a", 0.9891, 1.007, 0.4092], ["S", "1a", 0.1309, 0.5542, 0.092], ["S", "1a", 0.3965, 0.3427, 0.4976], ["S", "1a", 0.616, 0.8039, 0.9862], ["S", "1a", 0.8715, 0.0934, 0.5651], ["Br", "1a", 0.0176, 0.5927, 0.7917], ["Br", "1a", 0.4363, 0.1727, 0.7508], ["Br", "1a", 0.736, 0.7838, 0.2719], ["Br", "1a", 0.8318, 0.2657, 0.3079]], "relaxed_in": "r²SCAN+rVV10", "starting_structure": "a measured one from the Crystallography Open Database"}, "values": {"refractive_index_at_long_wavelengths": 1.87, "electronic_permittivity": 3.5, "refractive_index_at_589_nm": 1.92, "refractive_index_at_589_nm_by_polarisation": {"at 15° from a": 1.71, "at 49° from b": 2.01, "at 40° from c": 2.03}, "birefringence_at_long_wavelengths": 0.279, "birefringence_at_589_nm": 0.317, "abbe_number": 23, "onset_of_direct_absorption_at_1_per_μm_eV": 4.11, "onset_above_band_gap_eV": 0.1, "onset_of_direct_absorption_at_10_per_μm_eV": 4.71, "direct_absorption_at_589_nm_per_μm": 0, "efficiency_of_an_ideal_solar_cell_0.5_μm_thick_by_direct_absorption_percent": 0.0}, "ground_state": {"method": "r²SCAN+rVV10", "program": "dft", "energy_above_hull_meV_per_atom": 154, "magnetic_order": "none"}, "notes_on_the_results": {"notes": ["Every transition is moved up by 0.78 eV, which makes the least direct gap 4.02 eV, as in HSE06. That is also its band gap, to within 0.02 eV.", "The transition across r²SCAN+rVV10's least direct gap, at a point near k = (0.15, −0.11, 0.05), is weak: its Kane energy 2|p|²/m is 0.01 eV, as a mean over polarisations. The first transition at that point whose mean Kane energy is 1 eV or more lies 1.00 eV higher.", "Some polarisation reaches 1 per μm at 4.08 eV, and at 4.20 eV all of them do, a spread of 0.12 eV. The first polarisation lies at 31° from b and the last at 28° from a, 85° apart.", "Up to 11 eV, the mean ε₂, smoothed by 0.1 eV, has peaks of 5.2 at 5.6 eV, 2.1 at 7.5 eV, 3.5 at 9.0 eV and 3.4 at 10.5 eV."]}, "run_times": {"this_property": ["HSE06 single point with band energies (68 atoms, 12 k-points, bands at 8 k-points): 95 s on 32 vCPUs (Intel Xeon).", "r²SCAN+rVV10 single point with independent-particle optics (68 atoms, 24 k-points, 12-point k-mesh for the optics, 278 bands, k·p interpolation between the k-points): 2.3 min on 16 vCPUs (Intel Xeon).", "r²SCAN+rVV10 single point with independent-particle optics (68 atoms, 24 k-points, 1 k-point for the optics, 98 empty bands): 38 s on 16 vCPUs (AMD EPYC).", "Together these used 98 vCPU-minutes."]}}